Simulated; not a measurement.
{"formula": "Ga7AlAs8", "space_group": "F-43m", "property": "a dopant's or impurity's charge states, levels and formation energy", "of": {"defect": "interstitial Ar"}, "series": ["Guests between the atoms in Ga7AlAs8 (F-43m)", "Ar between the atoms in different crystals"], "results": {"r²SCAN": {"method": {"name": "r²SCAN supercell at one k-point, searched from several starting structures in PBEsol, corrected for its size, and set against HSE06's band edges, with the energies of the states that are stable or nearly so from a larger supercell of 128 atoms at four k-points", "program": "VASP 6.6.1 for the supercells and the alignment of the band edges, and our DFT code for the host's permittivities, gap in HSE06 and competing phases, with our own scripts for the search, the relaxations and the size correction", "known_error": "As it's run here, against 10 measured levels of interstitials (all in Si or Ge), this method was 0.08 eV off on average, or 7% of the gap (18% at worst), where guessing mid-gap is 27% off. Any that it didn't find in the gap (2) count as at its edge. That passed our mark. The tests of the method as it's run here weren't blind: the calculation, and our rules for which values count, were refined after results on those cases had been seen, though nothing was fitted to them. Formation energies were checked only for 8 interstitial 3d metals in Si, and were 0.43 eV (16%) from measured ones on average, and mostly too low.", "formation_energies": "They are VASP's, all lowered by 0.04 eV, which is our DFT code's difference from it on single points at a charge of 0, each with its own elements. That is because VASP's PAW files here are lighter."}, "values": {"host_band_gap_in_HSE06_eV": 1.48, "stable_charges": [0], "transition_levels": [], "formation_energy_with_fermi_level_at_valence_band_top_eV": {"0": 4.74}, "formation_energy_with_fermi_level_in_mid_gap_eV": 4.74, "growth_for_these_energies": {"favours_the_defect": "most", "chemical_potentials_from_elements_at_0_K_eV": {"Ar": 0.0}, "in_equilibrium_with": ["elemental Ar"]}}, "bader_charges": {"method": "Bader's partition of r²SCAN's density in our DFT code, on VASP's structures and spins, in units of e. They are usually much smaller than formal charges.", "by_the_cell's_charge": {"0": {"guest": -0.19, "nearest_neighbours": [{"element": "Ga", "count": 3, "mean_charge": 0.77, "in_the_perfect_crystal": 0.77}, {"element": "Al", "count": 1, "mean_charge": 2.07, "in_the_perfect_crystal": 2.1}, {"element": "As", "count": 6, "mean_charge": -0.9, "in_the_perfect_crystal": -0.94}]}}}, "second_code": {"method": "Our DFT code repeated the stable states in r²SCAN as single points on VASP's structures and spins, with its own PAW files and its own energies of the elements. It then searched each for a lower electronic state, with the spin free and the atoms held. The structures, the band edges, any change in a larger supercell and any hydrogen-like estimate are taken from the first calculation, so those aren't checked.", "formation_energy_from_the_elements_in_mid_gap": {"VASP_eV": 4.78, "dft_eV": 4.74, "difference_as_percent": -0.8}, "search_by_charge": {"0": "It found no state more than 0.05 eV lower."}}}, "HSE06": {"method": {"name": "HSE06 supercell at one k-point, with the atoms relaxed from where r²SCAN left them after a search in PBEsol, and corrected for its size, with r²SCAN's changes of energy in a larger supercell of 128 atoms at four k-points", "program": "Our DFT code, after the semilocal runs in VASP 6.6.1, with our own scripts for the search, the relaxations and the size correction", "known_error": "As it's run here, against 9 measured levels of interstitials (all in Si or Ge), this method was 0.13 eV off on average, or 12% of the gap (28% at worst), where guessing mid-gap is 26% off. Any that it didn't find in the gap (2) count as at its edge. That missed our pass mark, since it lacked over a fifth of the levels. It gave no value for 1 more. The tests of the method as it's run here weren't blind: the calculation, and our rules for which values count, were refined after results on those cases had been seen, though nothing was fitted to them."}, "values": {"host_band_gap_eV": 1.48, "stable_charges": [0], "transition_levels": []}}, "DD-RSH-CAM": {"method": {"name": "DD-RSH-CAM supercell at one k-point, with the atoms relaxed from where r²SCAN left them after a search in PBEsol, and corrected for its size, with r²SCAN's changes of energy in a larger supercell of 128 atoms at four k-points", "program": "Our DFT code, after the semilocal runs in VASP 6.6.1, with our own scripts for the search, the relaxations and the size correction", "known_error": "As it's run here, against 9 measured levels of interstitials (all in Si or Ge), this method was 0.23 eV off on average, or 20% of the gap (54% at worst), and mostly too high, where guessing mid-gap is 26% off. Any that it didn't find in the gap (2) count as at its edge. That missed our pass mark, since it lacked over a fifth of the levels. It gave no value for 1 more. The tests of the method as it's run here weren't blind: the calculation, and our rules for which values count, were refined after results on those cases had been seen, though nothing was fitted to them."}, "values": {"host_band_gap_eV": 1.71, "stable_charges": [0], "transition_levels": []}}}, "agreement": "The functionals r²SCAN, HSE06 and DD-RSH-CAM agree that this defect stays neutral, with no donor or acceptor level. These results aren't independent: the hybrids start from r²SCAN's structures and spins, or from each other's, and try no other charge, and r²SCAN takes HSE06's band edges.", "formation_energy_from_the_elements_in_mid_gap": {"about": "The guest comes from its element at 0 K, and any atom that it replaces returns to its own, so no compound limits their chemical potentials. The Fermi level is in the middle of HSE06's gap, and each method has its own lowest charge there. The elements have r²SCAN's structures and magnetic orders in each method, but for weak moments and moves worth under 0.05 eV, and any change that r²SCAN found in a larger supercell is added in each. Unless it's noted otherwise, the r²SCAN and rev-vdW-DF2 values are VASP's, shifted by our DFT code's difference from it on single points in r²SCAN. The HSE06 value comes from the same code and supercells as its levels, with no dispersion forces. The rev-vdW-DF2 value comes from single points in VASP on r²SCAN's structures and spins, at each charge within 0.5 eV of the lowest in r²SCAN. HSE06's and rev-vdW-DF2's formation energies haven't been checked against measurements.", "r²SCAN": {"program": "VASP, shifted towards our DFT code", "charge": 0, "energy_eV": 4.74}, "HSE06": {"program": "our DFT code", "charge": 0, "energy_eV": 4.83, "by_charge_with_fermi_level_at_valence_band_top_eV": {"0": 4.83}}, "rev-vdW-DF2": {"program": "VASP, shifted towards our DFT code", "charge": 0, "energy_eV": 4.35}, "agreement": {"on_the_sign": "they agree", "spread_eV": 0.48, "spread_as_percent_of_the_mean_size": 10}}, "explaining_quantities": {"about": "These are for the first supercell, and the charges that came out stable, except those whose energy is only an estimate. Each functional relaxes from the last one's structure, and stops once it's predicted to gain under 8 meV more (16 in r²SCAN, after its first step), so distances may be a few hundredths of an Å off its own minimum, or still the last one's. One k-point can split bonds that should be equal, by as much as 6% for a soft centre in a narrow gap, and so a splitting of that size doesn't show a real distortion. A guest's move off its site may be false too. Orbitals are Kohn–Sham ones at the supercell's one k-point, which misses the band edges, and count from that functional's own valence-band top with no correction for the cell's charge, so they aren't transition levels. The nearest atoms needn't all be bonded.", "host_band_edges_on_r²SCAN's_structure_with_the_mean_potentials_aligned": {"r²SCAN": {"valence_band_top_eV": 0.0, "conduction_band_bottom_eV": 1.06}, "HSE06": {"valence_band_top_eV": -0.17, "conduction_band_bottom_eV": 1.31}}, "host_static_permittivity_in_r²SCAN_principal_values": [13.1, 13.1, 13.1], "r²SCAN": {"moments_and_shares": "within VASP's atomic spheres", "by_charge": {"0": {"nearest_atoms_Å": {"Al": [2.54], "Ga": [2.64, 2.65, 2.65], "As": [2.93, 2.93, 2.93, 2.95, 2.95, 2.95]}, "largest_move_of_a_host_atom_Å": 0.18, "the_cell's_moment_μB": 0, "highest_filled_orbital": {"eV": -0.17, "percent_on_the_guest": 1}, "lowest_empty_orbital": {"eV": 1.57, "percent_on_the_guest": 0}}}}, "HSE06": {"moments_and_shares": "Hirshfeld's and Voronoi's, in our DFT code", "by_charge": {"0": {"nearest_atoms_Å": {"Al": [2.54], "Ga": [2.65, 2.66, 2.66], "As": [2.91, 2.92, 2.92, 2.93, 2.93, 2.94]}, "largest_move_of_a_host_atom_Å": 0.19, "the_cell's_moment_μB": 0, "highest_filled_orbital": {"eV": -0.21, "percent_on_the_guest": 1}, "lowest_empty_orbital": {"eV": 1.98, "percent_on_the_guest": 1}}}}, "DD-RSH-CAM": {"moments_and_shares": "Hirshfeld's and Voronoi's, in our DFT code", "by_charge": {"0": {"nearest_atoms_Å": {"Al": [2.54], "Ga": [2.65, 2.65, 2.65], "As": [2.91, 2.91, 2.91, 2.93, 2.93, 2.93]}, "largest_move_of_a_host_atom_Å": 0.19, "the_cell's_moment_μB": 0, "highest_filled_orbital": {"eV": -0.2, "percent_on_the_guest": 1}, "lowest_empty_orbital": {"eV": 2.1, "percent_on_the_guest": 1}}}}}, "structure": {"host": {"relaxed_in": "r²SCAN", "relaxed_by": "our DFT code", "cell": {"a": 11.34}, "sites": [["Ga", "4a", 0, 0, 0], ["Ga", "24g", 0.0002, 0.25, 0.25], ["Al", "4b", 0.5, 0.5, 0.5], ["As", "16e", 0.3751, 0.3751, 0.3751], ["As", "16e", 0.875, 0.875, 0.875]], "starting_structure": "an ordered model of a disordered alloy, made by putting other elements into a structure from the Materials Project or the Crystallography Open Database and relaxing it with the learned potential PET-OMat"}, "defect_in_r²SCAN": {"supercell_vectors_Å": [[0.0, 11.34, 0.0], [-11.34, 0.0, 0.0], [0.0, 0.0, 11.34]], "the_16_nearest_atoms_from_the_guest_by_charge_Å": {"0": [["Al", -1.47, 1.46, 1.47], ["Ga", 1.53, 1.52, -1.53], ["Ga", 1.54, -1.53, 1.51], ["Ga", -1.51, -1.53, -1.55], ["As", 0.01, 2.93, -0.01], ["As", -2.93, -0.03, -0.02], ["As", 0.02, -0.03, 2.93], ["As", 2.95, -0.02, -0.02], ["As", 0.01, -2.95, -0.01], ["As", 0.02, -0.02, -2.95], ["Ga", -1.41, 4.27, -1.44], ["Ga", 1.44, 4.27, 1.41], ["Ga", -1.41, -1.45, 4.27], ["Ga", 1.44, 1.4, 4.28], ["Ga", -4.28, 1.4, -1.44], ["Ga", -4.27, -1.45, 1.41]]}}}, "notes": {"on all the methods": ["Charges from +2 to −2 were calculated, in a supercell of 64 atoms whose images lie 11.3 Å apart. There, at one mean-value k-point, away from Γ, VASP relaxed 56 defect structures with PBEsol, and then, with r²SCAN, the best at each charge that the defect held. A relaxation stops, often at its first step in the second functional, once it is predicted to gain under 4 meV more in the first or 8 meV in the second (16 after its first step), and that gain is counted. One that runs out of steps may have up to 50 meV left. The size correction (after Kumagai and Oba) uses a static permittivity of 13.1. Of the structures in PBEsol, 24 began from random places, at a charge of 0. An earlier best structure at each such charge was also relaxed further in PBEsol, towards a tolerance of 0.2 meV. Where PBEsol left other forms near the best there, the lowest few were relaxed in r²SCAN too. That stage found no clearly lower state that is counted.", "Only its likeliest places and some random ones were calculated, so a lower one may have been missed.", "A guest that takes a host atom's site, and leaves that atom between the others, can count as this defect too, but the search often misses such forms. The values aren't compared with those of the two as separate defects, which may cost less.", "Only the nearest neighbours are listed, so longer bonds may be left out.", "Every value leaves out spin–orbit coupling, which in r²SCAN narrows the host's gap by 0.10 eV (10%).", "The host was relaxed with its symmetry kept. On a coarser k-mesh that both codes took, VASP's gap with the supercell's PAW files differs from our DFT code's in HSE06 by −0.015 eV (−1.0%), and in DD-RSH-CAM by −0.066 eV (−3.8%). The conduction-band bottom is set by our DFT code's gap, so depths below it from VASP's cells would change by as much against VASP's own.", "DD-RSH-CAM's share of exact exchange comes from the electronic permittivity in r²SCAN, and wasn't made self-consistent. Fitted to the screening in the random-phase approximation on r²SCAN's bands, its inverse range is 1.20 Å⁻¹.", "The search can still miss a lower structure. In 91 settled defects of a random sample, twelve further random starting structures at each charge that they held lowered the least energy at some Fermi level by over 0.1 eV in 11, in r²SCAN's first supercell. The median of those falls was 0.4 eV (17% of the gap), and the largest 1.9 eV. Counting unstable charges too, 27 of 424 states fell by over 0.1 eV. This record's search had one more round than was tested there, and how often that still misses a structure wasn't measured.", "To scale any error here, 0.1 eV is 6.7% of this crystal's gap in HSE06. The tests and other runs of ours that the methods' notes cite mostly used earlier builds of the programs."], "on r²SCAN": ["Aligned by the mean electrostatic potential, HSE06's valence-band top lies 0.17 eV below r²SCAN's, and its conduction-band bottom 0.25 eV above r²SCAN's, whose gap is 1.06 eV with the supercell's settings. Unless it is said below, a deep level stays put while those edges move, so its depth changes by that edge's shift.", "With r²SCAN, VASP also relaxed the states that are stable or nearly so in a larger supercell, of 128 atoms whose images lie 16.0 Å apart, and corrected them likewise. That changed their energies by 0.00 eV at 0. In that cell they and the perfect crystal were last relaxed with four k-points in place of one, which by itself changed their energies by up to 0.01 eV. The results include those changes, while the structures are the first cell's. Any other charge takes the change of the nearest one that was repeated. Counting from the valence-band top, the first cell alone gave no level in the gap.", "The defect is neutral at every Fermi level, with no level in the gap.", "At a charge of 0, it has 1 Al at 2.54 Å, 3 Ga at 2.65 Å and 6 As at 2.94 Å.", "The chemical potentials rest on energies at 0 K in r²SCAN, by our DFT code, of the elements, the host and any competing phases, each relaxed within its symmetry and searched for lower magnetic states in small cells. Those phases were picked from lists of known and predicted crystals by earlier calculations and learned potentials' estimates, so one may have been missed. Unmeasured cells that seem to be only the host with a little of the guest weren't counted."], "on HSE06": ["Our DFT code then relaxed the perfect cell and one of the defect's structures in HSE06, on the same lattice. The perfect cell's atoms hardly moved. The valence-band top and the gap of 1.48 eV are HSE06's by our DFT code for the crystal's own cell, whose atoms were relaxed likewise, but on a k-mesh and with its symmetry kept. That hardly changed the gap.", "At each structure's end our DFT code searched for a lower electronic state, with the net spin free. The atoms were held in that search, so it can miss a state that is lower only once they have moved. For the states that count it found none more than 0.03 eV lower.", "With r²SCAN, VASP also relaxed the states that are stable or nearly so in a larger supercell, of 128 atoms whose images lie 16.0 Å apart, and corrected them likewise. That changed their energies by 0.00 eV at 0. In that cell they and the perfect crystal were last relaxed with four k-points in place of one, which by itself changed their energies by up to 0.01 eV. HSE06 wasn't run in that cell, and its energies at those charges are given the same changes. Any other charge takes the change of the nearest one that was repeated.", "The defect is neutral at every Fermi level, with no level found in the gap. No positive state was found to be stable in the gap. No negative state was found to be stable in the gap.", "Counting from the valence-band top, the study from r²SCAN's energies, in the same gap, has no level in the gap.", "At a charge of 0, it has 1 Al at 2.54 Å, 3 Ga at 2.65 Å and 6 As at 2.92 Å.", "The defect's own relaxation in HSE06 gained 0.01 eV at 0."], "on DD-RSH-CAM": ["Our DFT code then relaxed the perfect cell and one of the defect's structures in DD-RSH-CAM, on the same lattice. The perfect cell's atoms moved by up to 0.01 Å, which gained 0.00 eV, and the defect's structures were given the same moves beforehand. The valence-band top and the gap of 1.71 eV are DD-RSH-CAM's by our DFT code for the crystal's own cell, whose atoms were relaxed likewise, but on a k-mesh and with its symmetry kept. That hardly changed the gap. DD-RSH-CAM's share of exact exchange falls from 100% at short range to 9% at long range, which is the inverse of the crystal's electronic permittivity, and is half way between at 0.4 Å.", "At each structure's end our DFT code searched for a lower electronic state, with the net spin free. The atoms were held in that search, so it can miss a state that is lower only once they have moved. For the states that count it found none more than 0.03 eV lower.", "With r²SCAN, VASP also relaxed the states that are stable or nearly so in a larger supercell, of 128 atoms whose images lie 16.0 Å apart, and corrected them likewise. That changed their energies by 0.00 eV at 0. In that cell they and the perfect crystal were last relaxed with four k-points in place of one, which by itself changed their energies by up to 0.01 eV. DD-RSH-CAM wasn't run in that cell, and its energies at those charges are given the same changes. Any other charge takes the change of the nearest one that was repeated.", "The defect is neutral at every Fermi level, with no level found in the gap. No positive state was found to be stable in the gap. No negative state was found to be stable in the gap.", "Counting from the valence-band top, the study from r²SCAN's energies, in HSE06's gap of 1.5 eV, has no level in the gap.", "At a charge of 0, it has 1 Al at 2.54 Å, 3 Ga at 2.65 Å and 6 As at 2.92 Å.", "The defect's own relaxation in DD-RSH-CAM gained 0.01 eV at 0."]}, "run_times": ["HSE06 single point, with a search for lower states, in our DFT code (64 atoms): 681 s on 8 vCPUs (Intel Xeon).", "HSE06 relaxation, with a search for lower states, in our DFT code, 2 runs (64 to 65 atoms): 155 to 594 s each on 8 vCPUs (Intel Xeon).", "HSE06 band edges of the host in our DFT code, 2 runs (16 atoms): 21 to 26 s each on 16 vCPUs (AMD EPYC).", "HSE06 relaxation of the host's own cell in our DFT code (16 atoms): 37 s on 16 vCPUs (Intel Xeon).", "DD-RSH-CAM single point, with a search for lower states, in our DFT code (64 atoms): 971 s on 8 vCPUs (Intel Xeon).", "DD-RSH-CAM relaxation, with a search for lower states, in our DFT code, 2 runs (64 to 65 atoms): 645 to 735 s each on 8 vCPUs (Intel Xeon).", "DD-RSH-CAM band edges of the host in our DFT code, 2 runs (16 atoms): 25 to 32 s each on 16 vCPUs (AMD EPYC).", "DD-RSH-CAM relaxation of the host's own cell in our DFT code (16 atoms): 61 s on 8 vCPUs (AMD EPYC).", "HSE06 single point of a reference in our DFT code (1 atoms): 5 s on 8 vCPUs (AMD EPYC).", "r²SCAN single point, with a search for lower states, in our DFT code, 2 runs (64 to 65 atoms): 52 to 151 s each on 8 vCPUs (AMD EPYC, Intel Xeon).", "r²SCAN single point of a reference in our DFT code (1 atoms): 6 s on 8 vCPUs (Intel Xeon)."]}